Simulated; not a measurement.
{"formula": "CsCdPO4", "space_group": "P2_1", "property": "electronic permittivity and Born charges", "method": {"name": "HSE06 perturbation theory, with the ions held, on the structure from r²SCAN", "program": "dft", "known_error": "In our tests of HSE06 on 19 crystals without moments, the electronic permittivity was typically 2% from the measured one, and at worst 35% too low."}, "notes": ["The indices and the reflectance, at normal incidence, hold well below the gap and above the vibrations, and the polarisability is by Clausius and Mossotti's relation. A single permittivity is a mean over directions, and the single index and the reflectance follow from the mean electronic permittivity. The principal indices are listed lowest first, and the birefringence is their spread.", "Tensors have x along a and y in the plane of a and b, and a Born tensor is that of the atom at its site's listed position, with a row for each direction of the field. An element's sites are numbered in the structure's order.", "The structure's stability wasn't tested in HSE06.", "The remaining notes are on the crystal's structure and ground state.", "The gap in r²SCAN is typically 20 to 30% too narrow, by our tests."], "values": {"electronic_permittivity": 2.63, "refractive_index": 1.62, "principal_refractive_indices": [1.611, 1.622, 1.631], "birefringence": 0.02, "reflectance_below_the_gap": 0.056, "electronic_polarisability_Å3_per_formula_unit": 10.4, "electronic_permittivity_tensor": [[2.62, 0, -0.02], [0, 2.66, 0], [-0.02, 0, 2.61]], "born_charges_e": [{"site": "Cs1", "mean": 1.35, "tensor": [[1.23, -0.05, 0.03], [-0.05, 1.33, 0], [0.05, 0, 1.48]]}, {"site": "Cs2", "mean": 1.35, "tensor": [[1.28, -0.01, -0.03], [-0.01, 1.37, 0.06], [-0.05, 0.07, 1.41]]}, {"site": "Cd1", "mean": 2.27, "tensor": [[2.22, 0.03, 0.17], [-0.22, 2.35, 0.06], [0.06, 0.03, 2.24]]}, {"site": "Cd2", "mean": 2.32, "tensor": [[2.26, 0.03, -0.02], [0.1, 2.49, 0.04], [-0.29, 0.07, 2.2]]}, {"site": "P1", "mean": 3.41, "tensor": [[3.33, 0.52, -0.39], [-0.5, 3.48, 0.2], [0.2, -0.15, 3.43]]}, {"site": "P2", "mean": 3.29, "tensor": [[3.41, -0.12, -0.35], [0.13, 3.53, -0.2], [0.55, -0.28, 2.93]]}, {"site": "O1", "mean": -1.75, "tensor": [[-2.1, -0.57, 0.1], [-0.8, -1.88, 0.09], [0.03, 0.06, -1.26]]}, {"site": "O2", "mean": -1.77, "tensor": [[-1.44, -0.54, 0.04], [-0.31, -2.58, -0.25], [0.02, -0.13, -1.3]]}, {"site": "O3", "mean": -1.72, "tensor": [[-1.31, -0.11, -0.2], [-0.01, -1.34, -0.06], [-0.41, -0.09, -2.51]]}, {"site": "O4", "mean": -1.78, "tensor": [[-2.08, -0.43, 0.82], [-0.19, -1.39, 0.3], [0.67, 0.43, -1.86]]}, {"site": "O5", "mean": -1.71, "tensor": [[-2.55, 0.15, -0.11], [0.12, -1.29, -0.06], [-0.39, -0.05, -1.3]]}, {"site": "O6", "mean": -1.75, "tensor": [[-1.37, 0.27, 0.05], [0.23, -2.19, -0.4], [-0.08, -0.35, -1.68]]}, {"site": "O7", "mean": -1.73, "tensor": [[-1.43, -0.52, 0.21], [-0.59, -2.38, 0.27], [0.08, 0.14, -1.38]]}, {"site": "O8", "mean": -1.78, "tensor": [[-1.45, 0.2, -0.31], [0.22, -1.48, 0.06], [-0.43, 0.14, -2.4]]}]}, "structure": {"cell": {"a": 9.136, "b": 5.669, "c": 9.546, "beta": 90.18}, "sites": [["Cs", "2a", 0.1807, 0, 0.4847], ["Cs", "2a", 0.3219, 0.9569, 0.9844], ["Cd", "2a", 0.0949, 0.4502, 0.1628], ["Cd", "2a", 0.4272, 0.5101, 0.6584], ["P", "2a", 0.1019, 0.4498, 0.8109], ["P", "2a", 0.4159, 0.4709, 0.3068], ["O", "2a", 0.0486, 0.0736, 0.1833], ["O", "2a", 0.079, 0.1863, 0.774], ["O", "2a", 0.1826, 0.4722, 0.9528], ["O", "2a", 0.1954, 0.5659, 0.6951], ["O", "2a", 0.2512, 0.5163, 0.3322], ["O", "2a", 0.4375, 0.2558, 0.2095], ["O", "2a", 0.4887, 0.6892, 0.2418], ["O", "2a", 0.4911, 0.3994, 0.4472]], "relaxed_in": "r²SCAN", "starting_structure": "a measured one from the Crystallography Open Database"}, "ground_state": {"method": "r²SCAN", "program": "dft", "energy_above_hull_meV_per_atom": 0, "magnetic_order": "none"}, "run_times": {"this_property": ["HSE06 single point (28 atoms, 8 k-points): 41 s on 16 vCPUs (Intel Xeon).", "HSE06 DFPT permittivity and Born charges with their ground state (28 atoms, 8 k-points, further k-points of its own for the field's response): 3.6 min on 16 vCPUs (Intel Xeon).", "Together these used 68 vCPU-minutes."]}}